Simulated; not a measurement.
{"formula": "SrN2", "space_group": "I4/mmm", "property": "a calculation that gave no result", "of": {"calculation": "magnetocrystalline anisotropy", "settings": {"functional": "r2SCAN", "self-consistent": false}}, "method": {"name": "magnetocrystalline anisotropy, for the crystal as relaxed in r²SCAN", "program": "dft"}, "notes": ["The remaining notes are on the crystal's structure and ground state.", "The measured crystal that matches it was made under high pressure, and may be only metastable at normal pressure.", "r²SCAN makes azides too stable beside N₂. So an azide can seem stable though the real one would release energy by giving off N₂."], "caution": "The crystal's structure or ground state is in some doubt; see the notes after the results.", "structure": {"cell": {"a": 3.832, "c": 6.302}, "sites": [["Sr", "2a", 0, 0, 0], ["N", "4e", 0, 0, 0.4001]], "relaxed_in": "r²SCAN", "starting_structure": "a measured one from the Crystallography Open Database"}, "ground_state": {"method": "r²SCAN", "program": "dft", "energy_above_hull_meV_per_atom": 0, "magnetic_order": "antiferromagnetic"}, "notes_on_the_results": {"notes": ["The anisotropy is not settled, since the spins' response to spin–orbit coupling could not be solved.", "The remaining notes are on the crystal's structure and ground state.", "Only some starts reach its moments, and DFT often gives such a metal moments that the real one lacks, so this one's may not be real.", "The ground state's bands, in r²SCAN, touch or overlap only slightly, and that functional can close a real gap."]}, "run_times": {"this_calculation": ["r²SCAN single point with force-theorem magnetic anisotropy, stopped by an error (6 atoms, 432 k-points, spin-polarised): 15 s on 16 vCPUs (Intel Xeon)."]}}